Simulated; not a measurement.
{"formula": "Ce2GeAt2", "space_group": "P-3m1", "property": "one free layer's structure and bands, and the energy to peel it off the crystal", "method": {"name": "r²SCAN+rVV10, with HSE06 for the gap that is marked so", "program": "dft", "known_error": "Layers with moments or a Hubbard U are all but untested against measurement, and in our tests of r²SCAN+rVV10 on others its exfoliation energies lay within the wide scatter of measurements for three crystals and 35% under the one measurement for a fourth, the gaps of 11 monolayers were on average a fifth narrower than tunnelling spectra give on a substrate (which itself narrows them), and the ionisation energies of three dichalcogenides were within 0.15 eV of the usual values on a substrate, so that with the narrow gaps their affinities came out 0.4 to 0.6 eV too large, while wide-gap BN's ionisation energy was 1.5 eV too small. Those tests were all without HSE06."}, "notes": ["The gap is called direct or indirect in the zone of the layer's magnetic cell.", "Here k is in the reciprocal vectors of the layer's cell.", "The f electrons may fill other orbitals in each run in HSE06 or with spin–orbit coupling, which isn't checked, so those gaps are less sure.", "The layer's other figures leave out spin–orbit coupling.", "The free layer keeps the order of spins that it has within the crystal, and no other was tried.", "With f moments and little or no gap, the free layer can settle with other f orbitals filled than the crystal has, which isn't checked directly, and which probably made an exfoliation energy about 75% too large in one test.", "The layer was relaxed with about 14 Å of vacuum between its images, keeping its symmetry, and wasn't tested for distortions or unstable vibrations. Its cell is converged to about 0.3% by its stress, with any steps made between relaxations in fixed cells.", "The space group and the ground state are the bulk crystal's, as are the sizes of the errors in the later notes, though their warnings about the method hold for the layer too.", "The remaining notes are on the crystal's structure and ground state.", "One compound that might be among its lowest competing phases, Ce₆Ge₃At₅ (structure by analogy, space group C2/m, with 14 atoms in its primitive cell), went uncalculated, so the energy above the hull may be too low.", "Nearly all the compounds of At from which the hull is built are copies of like elements' compounds, so a missing competing phase is likelier than usual.", "r²SCAN leaves the 4f electron of trivalent Ce at the Fermi level, which can make an insulator a metal. A partly filled 4f shell has several states in r²SCAN, and a calculation can end in one that is up to 0.1 eV per atom above the lowest. Spin–orbit coupling, left out unless a result names it, is strong in At. In our r²SCAN tests it raised four astatides' formation energies by 0.2 eV per At atom, lowered KAtF₄'s by as much, and narrowed the astatides' gaps by up to 0.9 eV.", "Beside the open 4f shell of trivalent Ce, Eu or Yb, the gap in r²SCAN+rVV10 usually opens at the 4f levels, and was 4 to 8 times too narrow in our tests on five oxides.", "r²SCAN+rVV10 can choose the wrong magnetic order, or give one to a crystal that really has none."], "caution": "Some of these results are doubtful; see the notes after them.", "structure": {"free_layer": {"layer_group_in_its_standard_setting": "p-3m1", "cell": {"a": 4.435, "b": 7.683, "gamma": 90.0}, "columns": ["element", "x", "y", "height_Å", "moment_within_its_sphere_μB"], "atoms": [["Ce", 0.0, 0.6667, -1.643, -1.02], ["Ce", 0.5, 0.1667, -1.643, 1.02], ["Ce", 0.0, 0.3333, 1.643, 1.02], ["Ce", 0.5, 0.8333, 1.643, -1.02], ["Ge", 0.0, 0.0, 0.0, 0.0], ["Ge", 0.5, 0.5, 0.0, 0.0], ["At", 0.0, 0.3334, -3.811, -0.01], ["At", 0.5, 0.8334, -3.811, 0.01], ["At", 0.0, 0.6666, 3.811, 0.01], ["At", 0.5, 0.1666, 3.811, -0.01]], "relaxed_in": "r²SCAN+rVV10"}, "bulk_crystal": {"cell": {"a": 4.435, "c": 11.096}, "sites": [["Ce", "2d", "1/3", "2/3", 0.1481], ["Ge", "1a", 0, 0, 0], ["At", "2d", "1/3", "2/3", 0.6565]], "relaxed_in": "r²SCAN+rVV10", "starting_structure": "a guess, made by putting other elements into another crystal's structure, with its cell estimated from like compounds, by learned potentials and a fit to DFT's volumes"}}, "values": {"exfoliation_energy_meV_per_Å2": 14.2, "exfoliation_energy_meV_per_atom": 48, "exfoliation_energy_from_a_better_stacking_meV_per_Å2": 14.6, "layer_band_gap_eV": 0.22, "layer_gap_is_direct": null, "layer_least_direct_gap_eV": 0.23, "layer_least_direct_gap_at": "S", "layer_band_gap_hse06_eV": 0.75, "layer_band_gap_with_spin_orbit_eV": 0.06, "layer_ionisation_energy_eV": 4.44, "layer_electron_affinity_eV": 4.22, "layer_magnetic_order": "antiferromagnetic", "layer_thickness_between_outermost_nuclei_Å": 7.62, "layer_strain_when_freed_percent": 0.0, "layer_spacing_in_the_crystal_Å": 11.1, "shortest_contact_between_layers_Å": 4.31}, "ground_state": {"method": "r²SCAN+rVV10", "program": "dft", "energy_above_hull_meV_per_atom": 0, "magnetic_order": "antiferromagnetic", "kind_of_order_is_decided_in_this_method": false}, "notes_on_the_results": {"notes": ["By an estimate from runs of rigid layers, the crystal would gain 0.5 meV/Å² by sliding its layers to another stacking.", "The layer's gap comes out indirect, with its valence top at a point near k = (0.44, 0.5) and its conduction bottom at S, but by under 0.1 eV, too little for the method to settle.", "In HSE06, by the DFT code, at the same positions and without spin–orbit coupling, the layer's gap is 0.75 eV. The crystal's gap in HSE06 is 0.67 eV.", "In the DFT code's r²SCAN+rVV10, the layer's gap is 0.06 eV with spin–orbit coupling and 0.22 eV without. The gaps alone don't show whether it has inverted the bands. The run with the coupling was started with the spins along the layer's normal.", "The cell given is the layer's magnetic one, with 2 times the area of its chemical cell.", "The shortest contact between the crystal's layers is At–At, which may be partly a chemical bond, unlike those in the van der Waals crystals of our tests.", "The remaining notes are on the crystal's structure and ground state.", "The magnetic order is undecided, since the states that were compared may fill their orbitals differently."]}, "run_times": {"this_property": ["r²SCAN+rVV10 single point, 7 runs (10 atoms, spin-polarised): from 85 s to 8.2 min (both of those: 112 k-points) on 16 vCPUs, summing to 27 min.", "r²SCAN+rVV10 relaxation in a fixed cell, 3 runs (10 atoms, 28 k-points, spin-polarised, cell with vacuum): from 68 s (2 steps) to 4.1 min (3 steps) on 16 vCPUs, summing to 8.3 min.", "r²SCAN+rVV10 single point with band energies, 9 runs (10 atoms, spin-polarised): from 52 s (28 k-points, bands at 58 k-points, cell with vacuum) to 3.1 min (28 k-points, bands at 67 k-points, cell with vacuum) on 16 vCPUs, summing to 18 min.", "HSE06 single point with band energies, 9 runs (10 atoms, 15 k-points, spin-polarised, cell with vacuum): from 5.4 min (bands at 4 k-points) to 27 min (bands at 18 k-points) on 32 vCPUs, summing to 2.9 h.", "HSE06 single point with band energies, 3 runs (10 atoms, 25 k-points, spin-polarised): from 13 min (bands at 4 k-points) to 20 min (bands at 5 k-points) on 16 vCPUs, summing to 46 min.", "PBEsol+U single point, 4 runs (10 atoms, spin-polarised): from 19 s to 4.6 min (both of those: 6 k-points, cell with vacuum) on 4 vCPUs, summing to 7.5 min.", "PBEsol+U search for the lowest filling of the orbitals, 2 runs (10 atoms, spin-polarised, light settings): 74 s (6 k-points, cell with vacuum) and 89 s (10 k-points) on 4 vCPUs.", "r²SCAN+rVV10+SOC single point with band energies, 2 runs (10 atoms, 18 k-points): 17 min (bands at 14 k-points) and 3.1 h (with a search for the band edges over many further k-points) on 16 vCPUs.", "Together these used 173 vCPU-hours."]}}